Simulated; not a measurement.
{"formula": "CsNiRhBr6", "space_group": "P312", "property": "effective masses", "method": {"name": "r²SCAN+U+rVV10 without spin–orbit coupling or phonons, as the bare bands' conductivity masses, averaged over each edge's carriers at 300 K", "program": "The DFT code and BoltzTraP2 26.3.1"}, "notes": ["A carrier's mass is the harmonic mean over directions.", "The distance to the next band is the least at one k-point, among the states within 0.1 eV of the edge.", "A density-of-states mass is that of one band with both spins which would hold as many carriers.", "The moments are held in their order, which a real crystal may have lost at 300 K. Another order, even of nearly the same energy, can halve or double a heavy mass.", "These masses can depend strongly on the U, and with the same U two codes differed by a quarter in one of our tests. Real carriers in such a crystal may hop as small polarons, which are left out.", "Coordinates of k are in the reciprocal axes of the conventional cell.", "The remaining notes are on the crystal's structure and ground state.", "In our tests on five chlorides and bromides, the gap in r²SCAN with a U was up to 1.5 eV too narrow.", "r²SCAN+U+rVV10 can choose the wrong magnetic order, or give one to a crystal that really has none."], "caution": "Some of these results are doubtful; see the notes after them.", "structure": {"cell": {"a": 6.469, "c": 8.212}, "sites": [["Cs", "1a", 0, 0, 0], ["Ni", "1d", "1/3", "2/3", 0.5], ["Rh", "1f", "2/3", "1/3", 0.5], ["Br", "6l", 0.3628, 0.0069, 0.3268]], "relaxed_in": "r²SCAN+U+rVV10 (U = 2.4 eV on Ni)", "starting_structure": "a calculated one from the Alexandria database"}, "values": {"electron_mass_mₑ": 6.9, "electron_masses_by_direction_mₑ": {"in the ab plane": 6.2, "along c": 8.9}, "electron_density_of_states_mass_mₑ": 9.7, "effective_density_of_conduction_states_at_300_K_per_cm3": 7.6e+20, "conduction_bottom_at": "near k = (0.22, 0.19, 0.36)", "distance_to_the_next_conduction_band_of_its_spin_eV": 0.02, "distance_to_the_conduction_bottom_of_the_other_spin_eV": 0.02, "hole_mass_mₑ": 16, "hole_masses_by_direction_mₑ": {"in the ab plane": 18, "along c": 14}, "hole_density_of_states_mass_mₑ": 16, "effective_density_of_valence_states_at_300_K_per_cm3": 1.6e+21, "valence_top_at": "M", "distance_to_the_next_valence_band_of_its_spin_eV": 0.0, "distance_to_the_valence_top_of_the_other_spin_eV": 0.0}, "ground_state": {"method": "r²SCAN+U+rVV10", "program": "dft", "energy_above_hull_meV_per_atom": 63, "magnetic_order": "ferromagnetic", "kind_of_order_is_decided_in_this_method": false}, "notes_on_the_results": {"notes": ["HSE06 puts the valence top near k = (0.67, −0.33, 0.17), so the holes' masses may differ from these.", "The remaining notes are on the crystal's structure and ground state.", "The magnetic order is undecided, since the lowest states are too close to rank with confidence."], "on_the_method": {"known_error": "We have no test on magnets or on bands as narrow as its electrons' and holes', whose masses depend strongly on the functional and the U, and whose real carriers often hop as small polarons."}}, "run_times": {"this_property": ["r²SCAN+U+rVV10 single point with band energies, 5 runs (9 atoms, 150 k-points, spin-polarised): from 9 s (bands at 32 k-points) to 73 s (bands at 320 k-points) on 16 vCPUs, summing to 2.6 min.", "r²SCAN+U+rVV10 single point with band energies (9 atoms, 150 k-points, bands at 1 k-point, spin-polarised): 32 s on 4 vCPUs (Intel Xeon).", "BoltzTraP2, band interpolation and Boltzmann transport (9 atoms, 11 bands, 275 irreducible k-points): 8 s on 4 vCPUs (Intel Xeon).", "Together these used 44 vCPU-minutes."]}}